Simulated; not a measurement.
{"formula": "CaMg4S5", "space_group": "C2/m", "property": "phonon spectrum", "method": {"name": "harmonic phonons by finite displacements in r²SCAN", "program": "The DFT code for the forces and phonopy 4.13 for the interpolation, with our own scripts for the force constants and sums", "known_error": "In our tests of r²SCAN on insulators without moments, the highest optical frequency at Γ, without any longitudinal shift, was typically 1.3% from the measured one (91 crystals) and the entropy at 298 K 1.2% (62), with nine in ten within about 6 and 4%, but one soft polar mode was 30% too low."}, "notes": ["The force constants are from frozen waves at 6 distinct wavevectors, on a superlattice that is at least 7 Å across.", "The LO–TO splitting is from Born charges and ε∞ found by perturbation theory with r²SCAN.", "The optical frequencies at Γ are without the shift of the longitudinal modes.", "On a superlattice under 10 Å across the displacements may be off by 5% or more, since it has few of the long waves on which they rest.", "The sums over the modes are given whether or not the crystal survives to each temperature, and leave out anharmonicity and thermal expansion.", "An instability between the calculated wavevectors could be missed, as could a weak one to a uniform strain.", "The Debye temperature is that of a Debye spectrum with the same mean frequency, and can lie far from the usual one, which rests on the sound waves.", "The dispersion's lines are in the reciprocal axes of the conventional cell, and run from Γ up to the wave that doubles the primitive cell. A point with * is interpolated, which is least sure for the lowest branches, and can make a real mode imaginary. At ζ = 0 the longitudinal modes have their shift for that direction. On a superlattice under 10 Å across, a low mode with * can be off by half or more, as one was in our test of HfVGe.", "Wavevectors q are in the reciprocal axes of the conventional cell.", "The remaining notes are on the crystal's structure and ground state.", "The gap in r²SCAN is typically 20 to 30% too narrow, by our tests."], "values": {"has_imaginary_modes": false, "highest_frequency_cm-1": 400, "optical_frequencies_at_gamma_cm-1": [127, 146, 154, 162, 165, 168, 176, 180, 185, 194, 197, 207, 210, 211, 225, 242, 252, 258, 259, 271, 273, 285, 288, 305, 306, 323, 326], "highest_longitudinal_frequency_at_gamma_cm-1": 400, "frequencies_at_zone_boundary_cm-1": {"q = (0, 0, 1/2)": [82, 85, 86, 92, 129, 143, 159, 161, 176, 177, 180, 181, 190, 191, 207, 209, 217, 231, 232, 243, 258, 268, 271, 271, 284, 304, 304, 345, 370, 382], "q = (1, 0, 1/2)": [107, 109, 112, 114, 124, 129, 139, 145, 165, 175, 182, 183, 184, 185, 198, 216, 220, 220, 228, 240, 260, 261, 270, 277, 288, 300, 306, 347, 367, 381], "q = (1, 0, 0)": [108, 110, 119, 130, 134, 134, 139, 147, 151, 154, 183, 186, 189, 196, 199, 206, 217, 220, 226, 240, 251, 258, 258, 267, 278, 303, 353, 354, 364, 377], "q = (1/2, 1/2, 0)": [128, 131, 149, 159, 163, 171, 174, 178, 180, 189, 189, 195, 196, 199, 206, 220, 240, 248, 248, 252, 259, 268, 272, 283, 285, 292, 298, 311, 324, 330], "q = (1/2, 1/2, 1/2)": [140, 149, 150, 158, 162, 162, 174, 176, 181, 187, 188, 189, 201, 204, 205, 223, 226, 230, 241, 243, 263, 269, 276, 283, 294, 296, 303, 313, 313, 346]}, "dispersion_cm-1": {"(ζ, 0, 0)": {"ζ = 0": [0, 0, 0, 127, 146, 154, 162, 165, 168, 176, 185, 187, 194, 197, 210, 211, 225, 236, 243, 254, 258, 271, 273, 284, 288, 298, 305, 319, 326, 399], "ζ = 1/2*": [63, 68, 107, 127, 136, 143, 146, 150, 160, 173, 175, 184, 191, 200, 205, 210, 216, 232, 233, 253, 258, 258, 267, 275, 282, 297, 320, 330, 363, 392], "ζ = 1": [108, 110, 119, 130, 134, 134, 139, 147, 151, 154, 183, 186, 189, 196, 199, 206, 217, 220, 226, 240, 251, 258, 258, 267, 278, 303, 353, 354, 364, 377]}, "(0, ζ, 0)": {"ζ = 0": [0, 0, 0, 127, 146, 154, 165, 168, 168, 176, 180, 185, 194, 198, 207, 211, 225, 242, 242, 252, 258, 259, 273, 285, 288, 305, 306, 323, 326, 397], "ζ = 1/2*": [135, 146, 149, 158, 165, 167, 169, 173, 178, 187, 192, 196, 197, 201, 204, 209, 227, 237, 238, 262, 264, 271, 271, 284, 299, 301, 308, 312, 314, 322], "ζ = 1": [108, 110, 119, 130, 134, 134, 139, 147, 151, 154, 183, 186, 189, 196, 199, 206, 217, 220, 226, 240, 251, 258, 258, 267, 278, 303, 353, 354, 364, 377]}, "(0, 0, ζ)": {"ζ = 0": [0, 0, 0, 127, 146, 154, 162, 165, 168, 176, 185, 194, 197, 206, 210, 211, 211, 225, 244, 258, 259, 271, 273, 285, 288, 293, 305, 323, 326, 399], "ζ = 1/4*": [45, 46, 74, 112, 127, 154, 161, 163, 176, 177, 186, 187, 194, 201, 204, 210, 216, 226, 237, 258, 258, 260, 271, 280, 285, 297, 309, 331, 350, 393], "ζ = 1/2": [82, 85, 86, 92, 129, 143, 159, 161, 176, 177, 180, 181, 190, 191, 207, 209, 217, 231, 232, 243, 258, 268, 271, 271, 284, 304, 304, 345, 370, 382]}}, "density_of_states": {"bin_width_cm-1": 20, "percent_of_modes": [0, 0, 0, 1, 1, 3, 6, 9, 12, 11, 10, 8, 8, 9, 8, 6, 3, 2, 1, 1]}, "mean_frequency_cm-1": 220, "mean_frequency_by_element_cm-1": {"Ca": 209, "Mg": 214, "S": 227}, "debye_temperature_of_the_mean_frequency_K": 422, "widest_gap_cm-1": 0, "zero_point_energy_meV_per_atom": 40.9, "vibrational_free_energy_meV_per_atom": {"50 K": 41, "100 K": 39, "200 K": 27, "298 K": 5, "600 K": -105, "1000 K": -310}, "vibrational_entropy_J_per_K_mol_atoms": {"50 K": 1.0, "100 K": 6.0, "200 K": 17.4, "298 K": 26.0, "600 K": 42.5, "1000 K": 55.0}, "isochoric_heat_capacity_J_per_K_mol_atoms": {"50 K": 3.2, "100 K": 12.0, "200 K": 20.1, "298 K": 22.6, "600 K": 24.3, "1000 K": 24.7}, "isochoric_specific_heat_at_298_K_J_per_g_K": 0.759, "mean_on_site_force_constant_N_per_m": {"Ca": 116, "Mg": 72, "S": 106}, "rms_displacement_along_one_axis_at_298_K_Å": {"Ca": 0.084, "Mg": 0.098, "S": 0.083}, "rms_displacement_along_one_axis_at_0_K_Å": {"Ca": 0.048, "Mg": 0.06, "S": 0.051}, "rms_displacement_by_axis_at_298_K_Å": {"Ca": {"a": 0.085, "b": 0.082, "c": 0.084}, "Mg": {"a": 0.097, "b": 0.098, "c": 0.098}, "S": {"a": 0.082, "b": 0.084, "c": 0.083}}}, "structure": {"cell": {"a": 12.441, "b": 3.749, "c": 9.207, "beta": 119.47}, "sites": [["Ca", "2a", 0, 0, 0], ["Mg", "4i", 0.1991, 0, 0.7941], ["Mg", "4i", 0.4014, 0, 0.5979], ["S", "2c", 0, 0, 0.5], ["S", "4i", 0.2058, 0, 0.3109], ["S", "4i", 0.3936, 0, 0.1095]], "relaxed_in": "r²SCAN", "starting_structure": "a calculated one from the Alexandria database"}, "ground_state": {"method": "r²SCAN", "program": "dft", "energy_above_hull_meV_per_atom": 24, "magnetic_order": "none"}, "notes_on_the_results": {"notes": ["The zone's boundary is listed only where a wave doubles the cell. The softest mode there has 45% of its kinetic energy on S, 31% on Ca and 24% on Mg, and moves the atoms mostly along b. Ca moves furthest.", "The spectrum has no gap wider than 6 cm⁻¹."]}, "run_times": {"this_property": ["r²SCAN single point, 91 runs: from 11 s (10 atoms, 64 k-points) to 33 s (20 atoms, 32 k-points) on 4 vCPUs (AMD EPYC), summing to 29 min.", "r²SCAN DFPT permittivity and Born charges with their ground state (10 atoms, 54 k-points, further k-points of its own for the field's response): 17 s on 16 vCPUs (AMD EPYC).", "phonopy, phonon spectrum and thermal properties from given force constants (10 atoms): 3 s on 4 vCPUs (AMD EPYC).", "phonopy, phonon density of states from given force constants (10 atoms): 2 s on 4 vCPUs (AMD EPYC).", "phonopy, phonon dispersion from given force constants (10 atoms): 2 s on 4 vCPUs (AMD EPYC).", "Together these used 2.0 vCPU-hours."]}}